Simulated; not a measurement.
{"material": "amorphous Si₃₇S₆₃", "family": "selector and phase-change alloys", "design": {"base": "S", "second": "Si", "second_percent": 37, "third": null, "third_percent": 0, "fourth": null, "fourth_percent": 0}, "nominal_atomic_percent": {"S": 63.0, "Si": 37.0}, "method": "One cell of this glass, which learned potentials quenched from the melt and DFT then relaxed. One cell's values scatter about the glass's. The melts were cooled under a load, which was chosen to bring six trial glasses near their measured densities. So fast a quench leaves more disorder than a real glass has, and the composition may really crystallise or unmix. VASP then calculated the cells in r²SCAN+rVV10 at one k-point, without spin. A cell counts as relaxed if no force is over 0.15 eV/Å. A learned potential proposes how the ions follow a strain or a field, and directions in which it slides are pinned. That can leave one cell's modulus a fifth too high. The moduli are Voigt's averages, an upper bound. Neighbours are counted within 0.4 Å of the sum of their covalent radii but not across four-membered rings, and their means are over the atoms. The mean bond length averages each kind of bond's median. The formation energy is from the elements' crystals and molecules, whose runs had their own cutoff and k-meshes, with no correction. The electrons' responses are plain r²SCAN's. The spectrum is of independent electrons on a finer mesh, with the empty bands raised by HSE06's shift. Tauc's line is fitted where α is 100,000 to 400,000 per cm. The index is at 1550 nm, from that spectrum alone. The index leaves out the defects' absorption, below the Tauc gap or under 0.25 eV in r²SCAN. A nearly gapless cell's index can be a fifth from the others'.", "check_against_measurements": {"summary": "Against measurements on chalcogenide films and glasses, this method's mean error, and its root-mean-square error in a change, were: density 3% low and 4% (32 cases, and 1 with no value); Young's modulus 14% low and 20% (32 cases); index 7% high and 11% (18 cases); dielectric constant κ 4% high and 24% (8 cases, and 2 with no value); Tauc gap 22% low and 29% (27 cases). Over amorphous materials of all sorts, they were 1% high and 2% for 50 bond lengths, and 1% high and 13% for 53 coordination numbers. Between like materials the Tauc gap did no better than predicting no change. There were too few cases to judge dielectric constant κ. No formation energy or thermal conductivity was compared.", "properties": {"density": {"bar": "met", "least_change_taken_as_resolved": "10%"}, "Young's modulus": {"bar": "missed, with an error in a change of 20%, against a bar of 13% and 44% for predicting no change", "least_change_taken_as_resolved": "22%"}, "refractive index": {"bar": "missed, with an error in a change of 11%, against a bar of 3.5% and 22% for predicting no change", "least_change_taken_as_resolved": "13%"}, "mean bond length": {"bar": "missed, with an error in a change of 2.7% among films, against a bar of 2% and 22% for predicting no change", "least_change_taken_as_resolved": "4%"}, "mean coordination number": {"bar": "missed, with an error in a change of 13% (15% among films), against a bar of 10% and 69% for predicting no change", "least_change_taken_as_resolved": "17%"}}, "failed": {"Tauc gap, between like materials": "an error in a change of 29%, against a bar of 9% and 24% for predicting no change"}}, "atoms_in_the_cell": {"S": 63, "Si": 37}, "density_g_per_cm3": 1.627, "youngs_modulus_gpa": 14.801, "mean_coordination": 2.74, "mean_bond_length_angstrom": 2.159, "formation_energy_ev_per_atom": -0.557, "bulk_modulus_gpa": 10.212, "shear_modulus_gpa": 5.88, "failures": [], "structure_from_the_learned_potential": {"cubic_cell_side_angstrom": 14.54, "positions_angstrom": {"S": [[10.703, 9.102, 8.994], [0.344, 1.208, 5.189], [4.093, 9.806, 9.988], [0.585, 12.175, 4.544], [3.875, 13.012, 10.114], [12.209, 6.62, 6.831], [6.007, 2.512, 1.472], [10.198, 14.529, 3.592], [9.636, 9.821, 2.247], [13.512, 14.001, 2.008], [9.904, 10.238, 5.923], [5.849, 11.158, 12.729], [13.064, 5.804, 1.829], [9.497, 13.449, 8.68], [5.754, 2.498, 10.297], [6.905, 9.052, 4.388], [2.669, 11.583, 13.099], [2.072, 5.856, 2.471], [5.555, 12.06, 7.207], [3.094, 14.213, 6.082], [9.204, 10.214, 12.152], [7.782, 4.833, 13.298], [8.983, 4.34, 9.971], [2.796, 4.699, 10.438], [2.514, 11.011, 7.18], [11.438, 1.374, 9.909], [12.456, 4.767, 10.094], [0.702, 5.486, 8.03], [8.303, 12.258, 3.743], [2.353, 14.453, 2.651], [14.112, 3.05, 12.963], [4.795, 9.938, 1.066], [9.23, 3.947, 2.625], [9.824, 1.238, 6.66], [14.348, 4.641, 4.807], [7.441, 8.289, 14.229], [12.63, 3.134, 7.171], [4.902, 13.415, 0.788], [11.937, 11.371, 3.678], [9.624, 4.448, 6.056], [13.706, 6.295, 12.785], [5.742, 5.129, 8.376], [10.372, 12.5, 10.336], [11.604, 2.091, 1.299], [3.734, 3.114, 4.232], [3.946, 8.147, 12.84], [6.752, 5.771, 4.441], [10.383, 13.059, 0.805], [8.125, 7.391, 7.231], [0.868, 2.883, 1.953], [7.795, 10.473, 8.882], [5.072, 5.723, 0.607], [3.076, 2.784, 7.848], [12.852, 13.891, 7.451], [7.008, 7.643, 10.886], [9.897, 7.299, 4.095], [5.752, 0.034, 3.834], [10.88, 3.804, 12.991], [7.066, 2.484, 5.004], [10.21, 7.02, 12.196], [3.632, 2.84, 13.486], [4.152, 11.595, 3.929], [0.275, 2.148, 9.632]], "Si": [[7.998, 7.359, 5.093], [4.544, 6.104, 13.12], [4.396, 11.618, 14.395], [4.365, 3.706, 0.794], [11.124, 1.373, 4.942], [13.031, 0.149, 5.455], [5.571, 9.128, 13.784], [1.46, 3.706, 8.906], [0.544, 4.863, 13.613], [9.062, 9.274, 7.605], [8.471, 8.233, 12.284], [9.558, 10.546, 10.069], [4.214, 13.488, 2.878], [13.581, 4.991, 6.733], [5.532, 2.145, 3.528], [1.535, 14.089, 4.627], [4.009, 11.364, 11.428], [11.115, 3.021, 3.202], [11.034, 0.232, 8.093], [11.459, 0.056, 1.893], [13.252, 13.007, 3.882], [9.441, 5.014, 12.003], [12.789, 2.849, 9.258], [4.437, 3.69, 9.18], [12.509, 4.83, 3.681], [6.856, 4.388, 10.101], [11.004, 5.874, 5.188], [2.743, 3.805, 2.448], [8.21, 4.211, 4.47], [8.64, 10.223, 4.13], [4.041, 11.451, 8.587], [2.761, 4.65, 12.716], [6.471, 5.762, 11.878], [0.439, 4.928, 1.437], [3.82, 12.232, 5.963], [12.73, 4.472, 12.195], [10.12, 11.883, 2.588]]}}, "structure_relaxed_by_dft": {"cubic_cell_side_angstrom": 14.616, "positions_angstrom": {"S": [[10.754, 9.19, 8.992], [0.329, 1.237, 5.073], [4.111, 9.86, 10.098], [0.529, 12.282, 4.507], [3.849, 13.049, 10.28], [12.178, 6.683, 6.745], [6.077, 2.565, 1.712], [10.201, 14.597, 3.751], [9.672, 9.873, 2.268], [13.451, 14.15, 2.029], [9.992, 10.233, 5.89], [5.846, 11.154, 12.855], [13.032, 5.721, 1.778], [9.756, 13.559, 8.748], [5.553, 2.62, 10.252], [6.929, 9.105, 4.402], [2.706, 11.598, 13.267], [1.995, 5.827, 2.58], [5.501, 12.22, 7.346], [2.988, 14.264, 6.151], [9.15, 10.214, 12.125], [7.789, 4.889, 13.332], [9.039, 4.165, 10.13], [3.15, 5.354, 9.588], [2.511, 11.064, 7.289], [11.855, 1.403, 10.014], [12.555, 4.859, 10.243], [0.675, 5.705, 7.734], [8.334, 12.298, 3.789], [2.408, 14.483, 2.658], [14.163, 3.086, 13.162], [4.818, 9.833, 1.076], [9.103, 3.835, 2.756], [10.017, 1.306, 6.837], [14.236, 4.561, 4.741], [7.492, 8.295, 14.246], [12.701, 3.231, 7.289], [5.042, 13.316, 0.934], [11.99, 11.453, 3.667], [9.625, 4.484, 6.129], [13.968, 6.327, 12.905], [6.227, 4.967, 8.169], [10.407, 12.554, 10.454], [11.5, 2.11, 1.368], [3.661, 3.064, 4.311], [3.975, 8.024, 12.905], [6.719, 5.793, 4.552], [10.322, 13.175, 0.889], [8.193, 7.472, 7.248], [0.889, 2.859, 1.956], [7.866, 10.601, 8.827], [5.172, 5.7, 0.616], [3.164, 2.838, 7.621], [13.069, 14.015, 7.454], [6.962, 7.614, 10.907], [9.834, 7.274, 4.039], [5.733, 0.011, 3.989], [11.002, 3.95, 13.144], [6.986, 2.503, 5.238], [10.194, 7.042, 12.149], [3.815, 2.778, 13.746], [4.144, 11.637, 4.053], [0.564, 2.576, 9.644]], "Si": [[7.989, 7.394, 5.12], [4.427, 5.894, 13.212], [4.454, 11.565, 14.539], [4.425, 3.708, 0.909], [11.181, 1.398, 5.03], [13.122, 0.194, 5.473], [5.563, 9.033, 13.842], [1.725, 4.077, 8.637], [0.73, 4.852, 13.752], [9.126, 9.353, 7.6], [8.438, 8.211, 12.268], [9.585, 10.606, 10.072], [4.256, 13.509, 2.967], [13.579, 5.062, 6.679], [5.502, 2.142, 3.694], [1.534, 14.169, 4.606], [4.01, 11.392, 11.573], [11.049, 3.036, 3.274], [11.311, 0.303, 8.235], [11.381, 0.089, 1.991], [13.267, 13.123, 3.882], [9.49, 4.997, 12.081], [13.103, 3.024, 9.358], [4.527, 3.889, 8.858], [12.444, 4.854, 3.638], [6.894, 4.31, 10.101], [10.961, 5.892, 5.166], [2.735, 3.81, 2.504], [8.138, 4.189, 4.619], [8.676, 10.259, 4.153], [4.014, 11.527, 8.731], [2.745, 4.348, 12.584], [6.411, 5.704, 11.892], [0.404, 4.905, 1.448], [3.785, 12.305, 6.075], [12.905, 4.567, 12.356], [10.139, 11.925, 2.623]]}}, "run_times": ["melt and quench on a learned NEP in LAMMPS, and an anneal on PET-MAD-S 1.6, 6 runs (100 atoms): 982 to 1,131 s each on 4 vCPUs (AMD EPYC).", "r²SCAN+rVV10 relaxation in VASP, 6 runs (100 atoms): 854 to 3,377 s each on 16 vCPUs (AMD EPYC, Intel Xeon).", "r²SCAN response to a field in VASP, 4 runs (100 atoms): 1,122 to 2,277 s each on 16 vCPUs (AMD EPYC, Intel Xeon).", "r²SCAN+rVV10 force constants in VASP, 4 runs (100 atoms): 846 to 1,469 s each on 16 vCPUs (AMD EPYC, Intel Xeon).", "r²SCAN+rVV10 elastic constants in VASP, 5 runs (100 atoms): 1,137 to 2,058 s each on 16 vCPUs (AMD EPYC, Intel Xeon).", "HSE06 levels in VASP, 4 runs (100 atoms): 132 to 207 s each on 16 vCPUs (AMD EPYC, Intel Xeon).", "r²SCAN optical spectrum in VASP, 4 runs (100 atoms): 349 to 702 s each on 16 vCPUs (AMD EPYC, Intel Xeon).", "r²SCAN+rVV10 elastic constants in VASP, with no result: 1,748 s on 16 vCPUs (AMD EPYC)."]}